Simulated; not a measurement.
{"formula": "Rb2Te2", "space_group": "Pbam", "property": "refractive index and optical absorption", "method": {"name": "r²SCAN+rVV10 by independent particles, moved to HSE06's gap, without excitons, local fields, phonons or spin–orbit coupling", "program": "dft", "known_error": "In our tests on 54 crystals with direct gaps over 1.2 eV, it missed the refractive index measured below the gap by 3% on average, while Abbe numbers were about a quarter too high, and absorption near the edge was often only half the measured."}, "notes": ["Local fields, which are strong in a molecule or a molecular ion, would lower the index most along its bonds, and can halve the birefringence. If p, d or f levels of Te form a band edge, spin–orbit coupling mixes them, which can brighten a weak or forbidden transition, though not one that parity forbids, and can shrink the spread between polarisations.", "The onsets share the error of HSE06's gap. In our tests on 150 semiconductors to which it gave 1 to 4 eV, HSE06 missed the measured gap by 0.3 eV on average, and was up to about 1 eV too narrow in ionic ones.", "Coordinates of k are in the reciprocal axes of the conventional cell.", "The remaining notes are on the crystal's structure and ground state.", "Without spin–orbit coupling, a narrow gap in r²SCAN+rVV10 of a compound of Sb, Te, Hg or Tl can be too wide as well as too narrow."], "caution": "Some of these results are doubtful; see the notes after them.", "values": {"refractive_index_at_long_wavelengths": 2.38, "electronic_permittivity": 5.66, "refractive_index_at_589_nm": 3.03, "refractive_index_at_589_nm_by_polarisation": {"along a": 3.09, "along b": 3.68, "along c": 2.1}, "birefringence_at_long_wavelengths": 0.659, "birefringence_at_589_nm": 1.577, "abbe_number": null, "onset_of_direct_absorption_at_1_per_μm_eV": 2.23, "onset_above_band_gap_eV": 0.59, "onset_of_direct_absorption_at_10_per_μm_eV": 2.3, "direct_absorption_at_589_nm_per_μm": 0.19, "efficiency_of_an_ideal_solar_cell_0.5_μm_thick_by_direct_absorption_percent": 13.5}, "structure": {"cell": {"a": 5.774, "b": 11.036, "c": 4.845}, "sites": [["Rb", "4g", 0.1679, 0.1344, 0], ["Te", "4h", 0.1432, 0.3959, 0.5]], "relaxed_in": "r²SCAN+rVV10", "starting_structure": "a calculated one from the Materials Project"}, "ground_state": {"method": "r²SCAN+rVV10", "program": "dft", "energy_above_hull_meV_per_atom": 0, "magnetic_order": "none"}, "notes_on_the_results": {"notes": ["Every transition is moved up by 0.50 eV, which makes the least direct gap 1.74 eV, as in HSE06. The band gap in HSE06 is 1.64 eV, and without phonons nothing is absorbed between the two.", "The transition across r²SCAN+rVV10's least direct gap, at a point near k = (0.15, 0, 0), is forbidden or nearly so: its Kane energy 2|p|²/m is under 0.01 eV. The first transition at that point whose mean Kane energy is 1 eV or more lies 2.05 eV higher.", "Direct absorption that is under 1 per μm, but can still matter in a thick piece, begins at the least direct gap of 1.74 eV.", "Some polarisation reaches 1 per μm at 2.21 eV, and at 3.30 eV all of them do, a spread of 1.09 eV. By axis, it is first reached at 2.21 eV along a, 2.24 eV along b and 3.30 eV along c.", "Up to 9 eV, the mean ε₂, smoothed, has peaks of 9.4 at 2.5 eV, 2.7 at 3.9 eV, 9.2 at 5.3 eV and 6.5 at 6.3 eV.", "Light of 589 nm lies above the direct gap, so the index there is the real part of a complex one, which we haven't tested and which can change fast with the wavelength. The mean index doesn't rise from 656 nm to 486, where it is 2.77 and 2.65, so it has no Abbe number.", "Sunlight (AM1.5G) offers 24.3 mA/cm² above the band gap of 1.64 eV, of which a film 500 nm thick on a mirror, with no reflection at its front, absorbs 11.1 by direct transitions. With only the radiative loss of a perfect absorber with that gap, a film's efficiency would be 13.5%.", "Spin–orbit coupling, which is left out, narrows the least direct gap by 0.06 eV, and may move the onsets by as much.", "The remaining notes are on the crystal's structure and ground state.", "Only estimates put some other structures of this formula higher, so one may still be lower. They rest on stored DFT results in the DFT code's r²SCAN, shifted by a fit to the scale of the DFT code's r²SCAN+rVV10. Only the shift depends on structures that a learned potential relaxed."]}, "run_times": {"this_property": ["HSE06 single point with band energies (8 atoms, 64 k-points, bands at 5 k-points): 32 s on 16 vCPUs (AMD EPYC).", "r²SCAN+rVV10 single point with independent-particle optics, 2 runs (8 atoms, 60 k-points): 36 s (1 k-point for the optics, 15 empty bands) and 2.5 min (53 empty bands) on 4 vCPUs.", "Together these used 21 vCPU-minutes."]}}